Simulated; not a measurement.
{"formula": "RhPd6Pt", "space_group": "P4/mmm", "property": "magnetic ordering temperature, exchange couplings and magnons", "method": {"name": "r²SCAN linear response, with a classical Monte Carlo", "program": "The DFT code and UppASD 6.0.2"}, "notes": ["The spins are turned slightly, with all the electrons free to relax, and the energy is mapped on E = −Σ J e·e over pairs of unit vectors, so a positive J favours parallel spins.", "The Curie–Weiss temperature is much rougher than an ordering temperature, and can have the wrong sign where couplings compete.", "A coupling's neighbours are the number of such pairs that an atom of its first site has, on average.", "An element's sites are numbered as they come in the structure.", "The values leave out spin–orbit coupling.", "The remaining notes are on the crystal's structure and ground state.", "The magnetic orders were compared without spin–orbit coupling, which is strong on Rh, and can change which is lowest.", "r²SCAN can give a metal moments that are too large, or that the real one lacks, and can choose the wrong order."], "caution": "Some of these results are doubtful; see the notes after them.", "values": {"curie_temperature_K": 443, "mean_field_temperature_K": 637, "curie_weiss_temperature_K": 520, "model_keeps_the_order": true, "magnon_bandwidth_meV": 980, "mean_spins_with_what_they_induce_μB": {"Rh": 1.29, "Pd1": 0.47, "Pd2": 0.33, "Pd3": 0.39, "Pt": 0.33}, "chief_couplings": [{"pair": "Rh–Pd3", "distance_Å": 2.74, "neighbours": 8, "J_meV": 21.9}, {"pair": "Pd1–Pd3", "distance_Å": 2.74, "neighbours": 8, "J_meV": 8.6}, {"pair": "Rh–Pd1", "distance_Å": 2.76, "neighbours": 4, "J_meV": 28.7}, {"pair": "Pd2–Pt", "distance_Å": 2.76, "neighbours": 4, "J_meV": 6.9}, {"pair": "Pd3–Pd3", "distance_Å": 2.76, "neighbours": 4, "J_meV": 6.8}, {"pair": "Pd2–Pd3", "distance_Å": 2.78, "neighbours": 8, "J_meV": 4.9}, {"pair": "Pd3–Pt", "distance_Å": 2.78, "neighbours": 2, "J_meV": 7.4}, {"pair": "Rh–Rh", "distance_Å": 3.9, "neighbours": 4, "J_meV": -8.7}]}, "structure": {"cell": {"a": 3.899, "c": 7.835}, "sites": [["Rh", "1a", 0, 0, 0], ["Pd", "1c", 0.5, 0.5, 0], ["Pd", "1d", 0.5, 0.5, 0.5], ["Pd", "4i", 0, 0.5, 0.2464], ["Pt", "1b", 0, 0, 0.5]], "relaxed_in": "r²SCAN", "starting_structure": "a calculated one from the Alexandria database"}, "ground_state": {"method": "r²SCAN", "program": "dft", "energy_above_hull_meV_per_atom": 38, "magnetic_order": "ferromagnetic"}, "notes_on_the_results": {"notes": ["In this calculation it is a metal.", "All of one atom's couplings add up to: Rh +259, Pd1 +189, Pd2 +97.3, Pd3 +133, Pt +74.2 meV. The model fades them out between 12 and 24 Å, and each sum is of the faded ones, though the chief couplings are given whole.", "In the model this order is stable against every small turn, so no spiral, canting or other order lies lower.", "Pairs with the small moments of Pd1, Pd2, Pd3 and Pt carry 96% of the couplings. Such moments change their size as they turn, which the model leaves out, so the temperatures are rough.", "The magnons are from linear spin-wave theory without anisotropy, and the stiffness D of ħω = Dq² is 618 meV Å². That is an exchange stiffness A of 8.3 pJ/m. But the long waves depend too much on distant couplings for that to be given as a value. The higher magnons would be broadened by the electrons' spin flips.", "The response is on a k-mesh of 1,183 points, with a smearing of 0.1 eV.", "A metal's distant couplings converge slowly. In our test on 142 metals of up to 16 atoms, by the force theorem, a k-mesh 1.5 times as fine, with the couplings faded out by 36 Å, changed the mean-field temperature by a median 1%. It changed those stiffnesses and magnon speeds that we would give as values by a median 3%, and one in ten by over 14%, and it reversed the order's stability against small turns in 9 of the metals."]}, "run_times": {"this_property": ["r²SCAN single point (8 atoms, 128 k-points, spin-polarised, light settings): 8 s on 4 vCPUs (AMD EPYC).", "r²SCAN single point with exchange couplings (8 atoms, 1,183 k-points, spin-polarised): 12 min on 16 vCPUs (Intel Xeon).", "UppASD, classical Heisenberg Monte Carlo temperature scan with the model's ground state and spin waves (8 spins and 15,696 couplings per cell, supercells of some thousands of spins): 14 min on 4 vCPUs (Intel Xeon).", "Together these used 4.1 vCPU-hours."]}}